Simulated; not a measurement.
{"formula": "KThSb2Se6", "space_group": "P2_1/c", "property": "orbital make-up of the electronic states", "method": {"name": "r²SCAN+rVV10, with Löwdin's projections of the states", "program": "our DFT code", "known_error": "In our tests on 61 crystals, our DFT code and VASP agreed within 0.05 eV on a centre and 1 point on a share nine times in ten, but another choice of orbitals often changes a share by 10 to 60% of itself, and typically moves a centre by 0.1 eV, or by 0.3 for an early metal's d and 0.7 for a metal's p."}, "notes": ["Our DFT code projects the states on free atoms' orbitals, made orthogonal by Löwdin's method, and our own script averages over energy, so counts and shares are approximate.", "A shell's centre is the mean energy of the middle 80% of its filled states, over all its element's atoms, and its marks are the means around their 10% and 90% points. Its count includes its share of the bonds, so a formally empty shell has one too.", "Energies are from the valence-band top, and states are counted down to −12 eV, or −17 for K 3p, Th 6d, Sb 5s, Sb 5p and Se 4p. A shell may have gaps between its marks, so its centre is a mean and needn't be a level. Weight in a distant band can pull a mark far out, and the centre too.", "The shares of the highest filled and the lowest empty state are means over any states that are degenerate with them. Those within 0.3 eV can differ, since a flatter band nearby can outweigh that state.", "In reality the 5f states of Th are much changed by spin–orbit coupling and by correlation, which are left out, so their figures are only a rough guide.", "The rest of the states lies in shells that aren't named, such as most elements' outer s, or in no orbital, as between the atoms. Most metals' empty p shells aren't projected on, so their neighbours' counts and shares take in part of that weight.", "The d shell of Th is wide enough to take in part of the neighbours' states, so its weight in the filled states can be too high.", "The f shell of Th is empty in the free atom, so its count is mixed in from other states, and its weight in the filled states depends much on the projection.", "r²SCAN puts the empty f levels of Th too low, so their share of the lowest empty states can be too high.", "These states are calculated without spin–orbit coupling, which would split Sb 5p, Se 4p, Th 5f and Th 6d.", "The remaining notes are on the crystal's structure and ground state.", "Without spin–orbit coupling, a narrow gap in r²SCAN+rVV10 of a compound of Sb, Te, Hg or Tl can be too wide as well as too narrow."], "values": {"filled_shells": {"K 3p": {"electrons_per_atom": 6.0, "centre_eV": -13.96, "lower_mark_eV": -14.1, "upper_mark_eV": -13.6}, "Th 6d": {"electrons_per_atom": 2.3, "centre_eV": null, "lower_mark_eV": null, "upper_mark_eV": -1.8}, "Th 5f": {"electrons_per_atom": 0.6, "centre_eV": -2.06, "lower_mark_eV": -3.8, "upper_mark_eV": -0.7}, "Sb 5s": {"electrons_per_atom": 1.9, "centre_eV": -8.66, "lower_mark_eV": -13.3, "upper_mark_eV": -1.6}, "Sb 5p": {"electrons_per_atom": 2.5, "centre_eV": null, "lower_mark_eV": null, "upper_mark_eV": -1.7}, "Se 4p": {"electrons_per_atom": 4.5, "centre_eV": -2.82, "lower_mark_eV": -5.4, "upper_mark_eV": -1.1}}, "shares_within_0.3_eV_of_the_valence_band_top_percent": {"Se 4p": 70, "Sb 5s": 12, "Sb 5p": 8, "Th 5f": 4, "Th 6d": 3, "the rest": 3}, "shares_within_0.3_eV_of_the_conduction_band_bottom_percent": {"Sb 5p": 40, "Se 4p": 37, "Th 6d": 5, "Th 5f": 5, "Sb 5s": 1, "the rest": 12}, "shares_of_the_highest_filled_state_percent": {"Se 4p": 68, "Sb 5s": 13, "Sb 5p": 10, "Th 6d": 3, "Th 5f": 3, "the rest": 3}, "shares_of_the_lowest_empty_state_percent": {"Sb 5p": 45, "Se 4p": 34, "Th 6d": 4, "Th 5f": 2, "Sb 5s": 2, "the rest": 14}}, "structure": {"cell": {"a": 4.276, "b": 15.122, "c": 17.005, "beta": 92.5}, "sites": [["K", "4e", 0.2363, 0.2135, 0.327], ["Th", "4e", 0.1993, 0.129, 0.5914], ["Sb", "4e", 0.2252, 0.6259, 0.4744], ["Sb", "4e", 0.2504, 0.5247, 0.7026], ["Se", "4e", 0.1636, 0.5319, 0.1988], ["Se", "4e", 0.18, 0.0831, 0.9079], ["Se", "4e", 0.2287, 0.1708, 0.1274], ["Se", "4e", 0.2877, 0.6725, 0.7873], ["Se", "4e", 0.2881, 0.7067, 0.0171], ["Se", "4e", 0.32, 0.014, 0.4409]], "relaxed_in": "r²SCAN+rVV10", "starting_structure": "a calculated one from the Materials Project"}, "ground_state": {"method": "r²SCAN+rVV10", "program": "our DFT code", "energy_above_hull_meV_per_atom": 0, "magnetic_order": "none"}, "notes_on_the_results": {"notes": ["Part of Th 6d lies far down, among the s bands, which pull its lower mark down to −12.9 eV, and can pull its centre too, which comes out at −4.25 eV, so neither is given as a value.", "Part of Sb 5p lies far down, among the s bands, which pull its lower mark down to −11.0 eV, and can pull its centre too, which comes out at −4.27 eV, so neither is given as a value.", "The highest energy at which K 3p holds most of the states is −13.81 eV, with no empty range between that and the next filled states."]}, "run_times": {"this_property": ["Our DFT code, r²SCAN+rVV10 single point with density of states (40 atoms, 63 k-points, 208-point k-mesh for the density of states): 13 min on 16 vCPUs (AMD EPYC)."]}}